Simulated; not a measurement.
{"formula": "ZrCu", "space_group": "Cm", "property": "plasma frequency and Fermi velocity", "method": {"name": "r²SCAN", "program": "The DFT code and BoltzTraP2 26.3.1", "known_error": "In our tests on 28 metals, its plasma frequencies missed the measured ones by 13% in the median and were mostly too high, most of all in the magnets Fe and FeSn, at 1.7 and 2.6 times the measured."}, "notes": ["BoltzTraP2 interpolated the bands from 1174 irreducible k-points. The sums over the Fermi surface are at 300 K, without spin–orbit coupling. The plasma frequency is Drude's, unscreened. All electrons are taken to have one mean free path λ, which isn't calculated. Correlations that make electrons heavier are left out.", "These are the figures of the magnetic order that is given, and can change much with that order."], "caution": "The crystal's structure or ground state is in some doubt; see the notes after the results.", "structure": {"cell": {"a": 6.576, "b": 8.227, "c": 5.266, "beta": 102.91}, "sites": [["Zr", "2a", 0, 0, 0], ["Zr", "2a", 0.4975, 0, 0.0308], ["Zr", "4b", 0.1342, 0.2785, 0.6104], ["Cu", "2a", 0.3053, 0, 0.4727], ["Cu", "2a", 0.8922, 0, 0.4579], ["Cu", "4b", 0.2866, 0.2505, 0.1701]], "relaxed_in": "r²SCAN", "starting_structure": "a calculated one from the Materials Project"}, "values": {"plasma_frequency_eV": 2.37, "rms_fermi_velocity_1e5_m_per_s": 2.05, "resistivity_times_mean_free_path_1e-16_ohm_m2": 19.1, "lowest_plasma_frequency_eV": 2.14, "highest_plasma_frequency_eV": 2.57, "resistivity_times_mean_free_path_along_best_axis_1e-16_ohm_m2": 16.4, "resistivity_times_mean_free_path_along_worst_axis_1e-16_ohm_m2": 23.1, "spin_polarisation_of_current_percent": 0}, "ground_state": {"method": "r²SCAN", "program": "dft", "energy_above_hull_meV_per_atom": 21, "magnetic_order": "ferromagnetic", "kind_of_order_is_decided_in_this_method": false}, "notes_on_the_results": {"notes": ["The plasma frequency is 2.57 eV along b, 2.38 at 3° from c and 2.14 at 3° from the normal to the bc plane, with a root mean square of 2.37.", "The resistivity times λ is 16.4 × 10⁻¹⁶ Ω m² along b, 19.0 along c and 23.1 normal to the bc plane, with a harmonic mean of 19.1.", "The mean plasma frequency is 1.67 eV for the majority spin and 1.68 eV for the minority spin, which add in squares. In these sums the two spins have 0.50 and 0.39 states per eV and atom, with root-mean-square velocities of 1.92 and 2.21 × 10⁵ m/s. With one relaxation time, the current's spin polarisation is 0%.", "The remaining notes are on the crystal's structure and ground state.", "The magnetic order is undecided, since the lowest states are too close to rank with confidence. DFT often gives a metal weak moments that the real one lacks, so this one's may not be real."]}, "run_times": {"this_property": ["r²SCAN single point with band energies, 6 runs (8 atoms, 640 k-points, spin-polarised): from 81 s (bands at 172 k-points) to 2.1 min (bands at 320 k-points) on 16 vCPUs (AMD EPYC), summing to 10 min.", "BoltzTraP2, band interpolation and Boltzmann transport, 3 runs (8 atoms, 12 bands): from 6 s (172 irreducible k-points) to 9 s (1,174 irreducible k-points) on 4 vCPUs (Intel Xeon), summing to 21 s.", "Together these used 2.8 vCPU-hours."]}}